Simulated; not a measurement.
{"formula": "SrBiO3", "space_group": "C2/c", "property": "point defect", "of": {"defect": "Cl on O's site", "site": ["O", "8f", 0.0786, 0.2313, 0.0647]}, "method": {"name": "HSE06 supercell at one k-point, with the atoms held where r²SCAN left them after a search in PBEsol, and corrected for its size", "program": "VASP 6.6.1, with our DFT code for the band gap and the permittivities, and pydefect 0.10.1 for the correction"}, "notes": ["Only the nearest neighbours are listed, so longer bonds may be left out."], "caution": "Some of these results are doubtful; see the notes after them.", "structure": {"cell": {"a": 10.582, "b": 6.047, "c": 10.328, "beta": 109.21}, "sites": [["Sr", "8f", 0.1371, 0.2038, 0.6311], ["Bi", "4c", 0.25, 0.25, 0], ["Bi", "4e", 0, 0.276, 0.25], ["O", "8f", 0.0786, 0.2313, 0.0647], ["O", "8f", 0.1523, 0.4587, 0.8309], ["O", "8f", 0.1759, 0.027, 0.3736]], "relaxed_in": "r²SCAN", "starting_structure": "a calculated one from the Alexandria database"}, "values": {"host_band_gap_eV": 1.38, "stable_charges": null, "transition_levels": [{"charges": "+1/-1", "above_valence_band_eV": null, "below_conduction_band_eV": null}]}, "ground_state": {"method": "r²SCAN", "program": "our DFT code", "energy_above_hull_meV_per_atom": 14, "magnetic_order": "none"}, "notes_on_the_results": {"notes": ["Charges from +1 to −1 were calculated, in a supercell of 60 atoms whose images lie 10.3 Å apart. There, at one mean-value k-point, away from Γ, VASP relaxed 13 defect structures with PBEsol, and then, with r²SCAN, the best at each charge that the defect held. A relaxation stops, often at its first step in the second functional, once it is predicted to gain under 4 meV more in the first or 8 meV in the second, and that gain is counted. One that runs out of steps may have up to 50 meV left. The size correction (after Kumagai and Oba) uses a static permittivity of 23 to 31 by axis. Of three sites it is on the one that is lowest at a charge of +1, by 0.22 and 0.35 eV in PBEsol. Its other charges were started only there, and on another site its levels may differ.", "VASP then ran HSE06 on two of the defect's structures and on the perfect cell, with the atoms held. Those are the states that were stable in r²SCAN or might become so, and the hybrid hasn't tested any other charge. The valence-band top is the perfect cell's highest level, moved by r²SCAN's step from its k-point to the true top, and the gap of 1.4 eV is HSE06's by our DFT code. These values leave out spin–orbit coupling, which narrows the ground state's gap by 0.07 eV.", "As the Fermi level rises through the gap, the defect's charge seems to go from +1 to −1. (+1/−1) isn't settled: at a charge of 0, not every starting structure settled in the search for a distortion that traps its electron. Whatever that state's energy, the charges +1 and −1 cross 1.02 eV above the valence-band top and 0.37 eV below the conduction-band bottom, so the donor level is at least that deep. The charge of −1 may not be stable at all, since the state at a charge of 0 may lie lower.", "Counting from the valence-band top, the study from r²SCAN's energies, in the same gap, has (+1/−1) unsettled at 1.10 eV.", "At a charge of +1, it has 2 Bi at 2.64 to 2.73 Å, 2 Sr at 2.71 to 3.04 Å and 4 O at 2.98 to 3.18 Å, where O had 2 Bi at 2.13 to 2.34 Å, 1 Sr at 2.51 Å and 2 O at 3.04 to 3.09 Å, and lies 0.7 Å off the site. At a charge of −1, it has 2 Sr at 2.67 to 2.98 Å, 2 Bi at 2.73 to 2.77 Å and 4 O at 2.87 to 3.23 Å, where O had 2 Bi at 2.13 to 2.34 Å, 1 Sr at 2.51 Å and 2 O at 3.09 to 3.20 Å, and lies 1.0 Å off the site.", "Not every starting structure settled in the search for a distortion that traps an electron at a charge of +1, so a lower state at a charge of 0 may have been missed.", "The remaining notes are on the crystal's structure and ground state.", "The crystal lies 14 meV per atom above another structure of this formula, a measured one (COD 1008815) in space group P2_1/c.", "At its size, the gap in r²SCAN is typically 20 to 40% too narrow, by our tests, and can be under half the real one."], "on_the_method": {"known_error": "Twenty donors' levels were 0.13 eV from measured ones on average, but the eight deeper than 0.1 eV were 0.3 off and the worst 1.2."}}, "run_times": {"this_property": ["Our DFT code, r²SCAN single point (20 atoms, 32 k-points): 10 s on 4 vCPUs (AMD EPYC).", "Our DFT code, HSE06 single point with band energies (20 atoms, 64 k-points, bands at 2 k-points): 3.6 min on 16 vCPUs (Intel Xeon).", "Our DFT code, r²SCAN single point with band energies (20 atoms, 64 k-points, bands at 4 k-points): 13 s on 4 vCPUs (AMD EPYC).", "Our DFT code, r²SCAN DFPT Γ-point phonons, permittivity and Born charges with their ground state (20 atoms, 72 k-points, further k-points of its own for the field's response): 2.0 min on 16 vCPUs (AMD EPYC).", "pydefect, finite-size charge corrections, 14 runs: 2 to 3 s each on 4 vCPUs, summing to 33 s.", "Its runs, timed or not, include those on the perfect crystal, and the semilocal search for the defect's structures."]}}